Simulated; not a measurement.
{"formula": "Rb3Bi3UTe8", "space_group": "R-3m", "property": "Bader charges", "method": {"name": "r²SCAN+rVV10, with Bader's analysis of the density", "program": "our DFT code", "known_error": "In our tests on over 100 crystals, our DFT code's and VASP's mean charges of an element differed by 0.01 e in the median, and by about 0.3 e at most, in perchlorates, where our DFT code's match a calculation with all the electrons."}, "notes": ["A Bader charge is not an oxidation state: in a salt it's usually smaller, and in an alloy it also counts how the atoms share the space.", "Our own script averages the atoms' charges, and gives any maximum of the density on a bond between two like atoms of a non-metal or metalloid to those atoms.", "The values leave out spin–orbit coupling.", "The remaining notes are on the crystal's structure and ground state.", "A partly filled 5f shell has several states in r²SCAN, and a calculation can end in one that is up to 0.1 eV per atom above the lowest, with another gap and another ranking of the magnetic orders.", "The ground state's moments on uranium are the spins alone, without the orbital moments that spin–orbit coupling brings. The real moments on uranium, and their order, may be quite different, or they may vanish.", "The ground state's band edges weren't searched for again with spin–orbit coupling, so its gap with that may be too wide. The ground state's two gaps alone don't show whether spin–orbit coupling has inverted the bands.", "With moments on an open 5f shell, the gap in r²SCAN+rVV10 was typically one to two thirds of HSE06's in our tests, both without spin–orbit coupling, which may narrow them.", "With spin–orbit coupling a gap in r²SCAN+rVV10 is usually too narrow, unless the bands are inverted, so it needn't be nearer the real one than the gap without.", "r²SCAN+rVV10 can choose the wrong magnetic order, or give one to a crystal that really has none."], "caution": "The crystal's structure or ground state is in some doubt; see the notes after the results.", "structure": {"cell": {"a": 9.006, "c": 25.851}, "sites": [["Rb", "9d", 0.5, 0, 0.5], ["Bi", "9e", 0.5, 0, 0], ["U", "3a", 0, 0, 0], ["Te", "6c", 0, 0, 0.2648], ["Te", "18h", 0.1642, 0.8358, 0.0671]], "relaxed_in": "r²SCAN+rVV10", "starting_structure": "a calculated one from the Alexandria database"}, "values": {"mean_charges_e": {"Rb": 0.78, "Bi": 0.9, "U": 1.8, "Te": -0.86}, "mean_basin_volumes_Å3": {"Rb": 30.7, "Bi": 26.5, "U": 23.2, "Te": 48.6}}, "ground_state": {"method": "r²SCAN+rVV10", "program": "our DFT code", "energy_above_hull_meV_per_atom": 27, "magnetic_order": "antiferromagnetic", "kind_of_order_is_decided_in_this_method": false}, "notes_on_the_results": {"notes": ["The basins leave out 4% of the cell, where the density is under 0.001 electrons per bohr³.", "The remaining notes are on the crystal's structure and ground state.", "The magnetic order is undecided, since the lowest states are too close to rank with confidence.", "In its magnetic order, a distortion strains the crystal by up to 0.4%, which is averaged out in the structure that is given."]}, "run_times": {"this_property": ["Our DFT code, r²SCAN+rVV10 single point with Bader charges (30 atoms, 48 k-points, spin-polarised): 8.8 min on 16 vCPUs (Intel Xeon)."]}}